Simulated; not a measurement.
{"material": "amorphous Si₇₂Mg₂₈ oxynitride with 40% N", "nominal_atomic_percent": {"Mg": 11.51, "N": 23.56, "O": 35.34, "Si": 29.59}, "how_its_cells_were_made": "The learned potential PET-MAD-S 1.6 cooled 6 melts of about 102 atoms (starting temperature 3700 to 4200 K) at 82 to 92 K/ps, with its pressure corrected to DFT's, to 45% of their starting temperature, and then to 300 K in a few ps. VASP, in r²SCAN+rVV10 without spin, then relaxed each glass's atoms and volume at 0 K. Springs kept the hot anions from pairing. So fast a quench leaves more disorder than a real glass has, and the composition may really crystallise or unmix.", "cell": "Number 6 of 6. One cell's values scatter about the glass's.", "atoms_in_the_cell": {"Mg": 11, "N": 24, "O": 37, "Si": 31}, "structure": {"method": "A learned potential's quench, last relaxed in r²SCAN+rVV10 by our DFT code.", "cubic_cell_side_angstrom": 10.598, "positions_angstrom": {"Mg": [[3.39, 7.49, 7.55], [4.26, 2.2, 8.2], [1.67, 5.93, 0.85], [7.36, 8.04, 10.4], [8.14, 1.24, 3.15], [2.42, 0.99, 4.9], [6.75, 4.3, 4.34], [3.56, 4.4, 6.16], [4.41, 4.89, 2.59], [0.17, 7.2, 8.94], [9.4, 5.34, 6.31]], "N": [[1.77, 1.63, 0.98], [0.88, 9.9, 10.51], [4.74, 9.08, 7.62], [5.41, 1.68, 9.89], [3.47, 5.83, 8.84], [9.87, 7.34, 6.91], [0.83, 1.38, 6.24], [6.63, 0.61, 7.54], [6.28, 1.3, 2.22], [7.32, 5.53, 6.04], [5.43, 7.51, 9.97], [10.33, 3.86, 7.26], [8.17, 1.12, 10.2], [10.44, 9.6, 5.13], [8.71, 7.48, 4.45], [5.56, 10.02, 5.01], [7.36, 8.53, 6.72], [0.88, 5.03, 9.51], [4.69, 9.42, 2.68], [1.96, 10.26, 3.37], [10.22, 8.83, 2.45], [9.88, 2.74, 1.57], [3.38, 7.98, 4.16], [8.91, 3.89, 9.85]], "O": [[3.63, 9.46, 10.05], [1.95, 4.16, 1.81], [7.71, 7.73, 1.91], [4.21, 1.33, 3.8], [7.36, 5.99, 0.29], [4.29, 3.01, 1.53], [0.0, 4.48, 3.63], [2.17, 8.2, 1.68], [1.58, 2.43, 3.44], [2.58, 5.44, 3.67], [3.0, 6.25, 6.14], [8.89, 5.35, 2.13], [3.81, 1.94, 6.17], [8.74, 1.13, 5.76], [3.79, 5.84, 0.96], [6.42, 2.11, 5.2], [9.61, 10.04, 7.56], [7.87, 9.93, 3.34], [5.96, 7.38, 4.64], [2.15, 0.64, 8.9], [6.67, 3.59, 0.64], [1.81, 8.37, 8.4], [8.26, 3.26, 3.66], [2.99, 3.39, 9.98], [0.04, 2.15, 9.63], [10.24, 0.8, 3.07], [8.84, 8.08, 9.17], [1.76, 3.85, 5.34], [7.63, 3.15, 7.2], [2.36, 3.51, 7.64], [6.31, 5.47, 2.77], [0.85, 7.08, 4.71], [5.15, 3.92, 7.14], [6.41, 9.77, 9.75], [0.34, 7.25, 0.31], [6.73, 5.03, 8.76], [4.72, 3.86, 4.43]], "Si": [[1.03, 3.01, 6.6], [0.34, 9.95, 3.54], [5.39, 0.28, 3.24], [0.64, 8.62, 1.08], [10.18, 7.9, 5.34], [0.62, 1.82, 2.25], [4.81, 2.31, 4.97], [2.4, 4.55, 8.95], [7.33, 7.23, 5.54], [8.59, 8.56, 3.05], [7.49, 6.1, 1.9], [7.4, 1.71, 6.49], [2.18, 9.6, 9.35], [5.72, 2.22, 0.89], [8.83, 8.56, 7.64], [1.14, 0.97, 10.14], [10.33, 3.95, 8.93], [4.98, 8.61, 4.23], [2.43, 6.74, 4.72], [2.99, 9.05, 2.84], [6.65, 4.48, 7.25], [10.12, 0.3, 6.25], [7.4, 4.55, 10.14], [4.33, 6.35, 10.15], [9.35, 3.93, 2.72], [5.02, 8.99, 9.29], [2.78, 3.01, 0.94], [6.76, 0.76, 9.38], [6.03, 9.73, 6.7], [1.57, 4.08, 3.66], [9.16, 2.34, 10.58]]}}, "density": {"method": "The volume that VASP's r²SCAN+rVV10 gave after the learned potential's quench.", "known_error": "It was 4% from the measured density (root mean square) in 45 oxide glasses and dense films.", "g_per_cm3": 2.88}, "thermal_conductivity": {"method": "Calculated by the harmonic theory of Allen and Feldman, in r²SCAN+rVV10 without spin, by our plane-wave PAW DFT code. That relaxed the cell's atoms again at its volume, to 0.003 eV/Å, and found its force constants by perturbation theory, at 500 eV and Γ. They were interpolated to 4×4×4 wavevectors, with the long-ranged forces of the Born charges. A mode's diffusivity sums its couplings to the others by the heat flux, and we gave that sum's delta function a Gaussian's standard deviation of 1.5 meV, which is four spacings of the lower half of the modes. The modes have Bose–Einstein statistics, and the structure is frozen at every temperature. Anharmonicity, the long free paths of sound waves, any electrons' heat and a film's interfaces are left out.", "known_error": "It usually reads low, and it failed its check on films. For about 55 bulk oxide glasses at room temperature, it gave a median 0.8 of the measured value, and 0.65 to 1.1 for eight in ten. About a quarter of those were measured as diffusivities, which we multiplied by our own heat capacities. For 19 oxide and nitride films the median was 0.8 too, but that range was 0.5 to 1.6, and it predicted the changes between one laboratory's films no better than assuming none. In–Zn and In–Ga–Zn oxides read 0.45 to 0.75, and no oxide of Hf or Zr could be checked. Other temperatures are nearly unchecked, and the cold values can be much lower still, as Si₃N₄'s was at 100 K.", "at_300_k_w_per_m_k": 1.18, "along_x_y_and_z_at_300_k_w_per_m_k": [1.22, 1.24, 1.09], "by_temperature_w_per_m_k": {"100 K": 0.497, "150 K": 0.757, "200 K": 0.945, "250 K": 1.08, "300 K": 1.18, "400 K": 1.32, "500 K": 1.4, "600 K": 1.46}}, "dielectric_response": {"method": "Perturbation theory in r²SCAN+rVV10 by our DFT code, on a shifted 2×2×2 mesh, with the ions' part from the harmonic modes at Γ. One soft mode can dominate that part in a cell.", "known_error": "These weren't themselves checked against measurements. In 356 oxide cells both constants were a median 2% above those of a method in VASP, whose static constant erred by about 25% against measured oxides. That one was 1.6 to 1.8 times too high for five of nine films with much La or Zr, and only 0.4 to 0.6 of the four highest measured constants, those of Nb₂O₅, SrTa₂O₆, LaLuO₃ and a bismuth borate.", "electronic_dielectric_constant": 3.14, "static_dielectric_constant": 8.3, "mean_born_charges_e": {"Mg": 2.15, "N": -2.19, "O": -1.86, "Si": 3.16}}, "run_times": ["r²SCAN+rVV10 relaxation, perturbation theory with a field and Allen–Feldman sums in our DFT code (103 atoms): 572 s on 16 vCPUs (AMD EPYC)."]}